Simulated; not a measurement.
{"formula": "C20H18I2N2O6Pd", "space_group": "P-1", "property": "spin–orbit splittings at the band edges", "method": {"name": "r²SCAN with spin–orbit coupling", "program": "dft", "known_error": "In our tests on 11 semiconductors with no atom heavier than tellurium, r²SCAN's split-off energies were typically 5% under the measured ones (in Carrier and Wei, arXiv:cond-mat/0403409), while its gaps are usually too narrow, and its spin splittings have had only one test against measurement (Sakano et al., arXiv:1205.3005)."}, "notes": ["The bands, and so the gap, were made self-consistent with spin–orbit coupling, with no atom moved.", "The crystal has an inversion, which with time reversal keeps every level twofold, so no band's spins are split.", "Coordinates of k are in the reciprocal axes of the conventional cell.", "The remaining notes are on the crystal's structure and ground state.", "In a crystal of molecules, the gap in r²SCAN+rVV10 was typically 35 to 45% narrower than by G₀W₀ in our tests.", "With spin–orbit coupling a gap in r²SCAN+rVV10 is usually too narrow, so it needn't be nearer the real one than the gap without."], "values": {"r²SCAN_gap_without_the_coupling_eV": 2.16, "r²SCAN_gap_with_the_coupling_eV": 2.01, "valence_top_at": "zone-boundary point k = (0, 0.5, 0)", "conduction_bottom_at": "zone-boundary point k = (0.5, 0, 0)", "valence_spin_splitting_meV": 0, "valence_spin_splitting_coefficient_α_eV_Å": 0, "conduction_spin_splitting_meV": 0, "conduction_spin_splitting_coefficient_α_eV_Å": 0}, "structure": {"cell": {"a": 4.9, "b": 9.584, "c": 13.37, "alpha": 68.46, "beta": 77.71, "gamma": 80.51}, "sites": [["N", "2i", 0.3212, 0.1028, 0.1335], ["H", "2i", 0.1246, 0.4511, 0.5753], ["H", "2i", 0.1653, 0.578, 0.8234], ["H", "2i", 0.2056, 0.3875, 0.3708], ["H", "2i", 0.2592, 0.6635, 0.414], ["H", "2i", 0.2992, 0.9984, 0.5636], ["H", "2i", 0.2808, 0.2687, 0.5781], ["H", "2i", 0.4448, 0.6459, 0.9314], ["H", "2i", 0.4075, 0.9361, 0.3303], ["H", "2i", 0.5149, 0.6257, 0.3074], ["Pd", "1a", 0, 0, 0], ["C", "2i", 0.0539, 0.7481, 0.6196], ["C", "2i", 0.2183, 0.7847, 0.6867], ["C", "2i", 0.2006, 0.0659, 0.0828], ["C", "2i", 0.2566, 0.6846, 0.7904], ["C", "2i", 0.3369, 0.9218, 0.6432], ["C", "2i", 0.3189, 0.3866, 0.5529], ["C", "2i", 0.4129, 0.7209, 0.8507], ["C", "2i", 0.4513, 0.5945, 0.3955], ["C", "2i", 0.4937, 0.9596, 0.7025], ["C", "2i", 0.4715, 0.1413, 0.1937], ["O", "2i", 0.0541, 0.8179, 0.5229], ["O", "2i", 0.0939, 0.3687, 0.3234], ["O", "2i", 0.3969, 0.4387, 0.4364], ["I", "2i", 0.0577, 0.7255, 0.1392]], "relaxed_in": "r²SCAN+rVV10", "starting_structure": "a measured one from the Crystallography Open Database"}, "ground_state": {"method": "r²SCAN+rVV10", "program": "dft", "energy_above_hull_meV_per_atom": 264, "magnetic_order": "none"}, "notes_on_the_results": {"notes": ["Without the coupling, neither edge is a threefold level that lies clear of the other bands, so no split-off energy is given.", "The remaining notes are on the crystal's structure and ground state.", "Its volume ends 8% smaller than in the measured structure from which it began. The calculation leaves out thermal and zero-point expansion."]}, "run_times": {"this_property": ["r²SCAN single point, 2 runs (49 atoms): 17 s (24 k-points) and 59 s (84 k-points) on 16 vCPUs (Intel Xeon).", "r²SCAN single point with band energies, 3 runs (49 atoms, 24 k-points): from 7 s (bands at 15 k-points) to 30 s (bands at 59 k-points) on 16 vCPUs, summing to 60 s.", "r²SCAN+SOC single point with band energies (49 atoms, 24 k-points, with a search for the band edges over many further k-points): 19 s on 16 vCPUs (AMD EPYC).", "Together these used 41 vCPU-minutes."]}}